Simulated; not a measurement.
{"formula": "Cu2ZnSnTe2Se2", "space_group": "C2", "property": "surface energy and work function", "of": {"face": "(1 1 0)", "terminations": ["Te, with Cu at 0.68 Å beneath it as cut", "Sn, with Se at 0.55 Å beneath it as cut"]}, "method": {"name": "r²SCAN+rVV10 on a slab", "program": "dft", "known_error": "In our r²SCAN tests, work functions were 0.2 eV too low on average and up to 0.7 (37 faces of 16 crystals), and five elements' mean surface energies within 21% of measurement; compounds' are untested."}, "notes": ["The surface stress is rough: in our test on one face of a metal, it went from 0.8 to 1.9 N/m with the mesh and the thickness.", "The cut breaks 5.2 Sn–Te (2.78 Å), 2.6 Cu–Se (2.40 Å) and 2.6 Cu–Te (2.56 Å) bonds per nm², for the two new faces together.", "The slab's two sides differ, so its energy and stress are their means, and any pair of numbers is in the order of the terminations.", "The slab is bare and stoichiometric. A learned potential (PET-OMat) chose its cut and starting positions, from which r²SCAN+rVV10 relaxed it, with its middle held. A reconstruction may have been missed, and no other thickness was tried.", "The values leave out spin–orbit coupling.", "The remaining notes are on the crystal's structure and ground state.", "r²SCAN+rVV10 puts Cu's and Ag's filled d levels too high, so such a compound's gap is typically 0.6 to 1.1 eV too narrow, and can close."], "caution": "Some of these results are doubtful; see the notes after them.", "values": {"mean_surface_energy_J_per_m2": 0.67, "work_function_eV": null, "mean_tensile_surface_stress_averaged_over_directions_N_per_m": 0.6, "outer_atoms_move_out_from_slab_middle_A": [{"Te": -0.07}, {"Sn": -0.7}]}, "structure": {"cell": {"a": 13.128, "b": 5.882, "c": 5.869, "beta": 116.36}, "sites": [["Cu", "4c", 0.25, 0, 0.2766], ["Zn", "2a", 0, 0.5186, 0], ["Sn", "2b", 0, 0.9775, 0.5], ["Te", "4c", 0.1383, 0.2591, 0.8968], ["Se", "4c", 0.1333, 0.7389, 0.3715]], "relaxed_in": "r²SCAN+rVV10", "starting_structure": "a calculated one from the Open Quantum Materials Database", "slab": {"atoms": 24, "thickness_A": 15.8, "surface_cell": {"a": 5.87, "b": 7.19, "gamma": 113.9}}}, "ground_state": {"method": "r²SCAN+rVV10", "program": "dft", "energy_above_hull_meV_per_atom": 36, "magnetic_order": "none"}, "notes_on_the_results": {"notes": ["The crystal has next to no gap, but the slab has one of 0.49 eV, and its Fermi level is taken at the middle of that. So its levels are unreliable, and aren't given as values.", "Relaxing moves Sn atoms by up to 1.2 Å, so the values are of a face that has rearranged, and may no longer end as it was cut.", "Another cut of this face gives 0.6 J/m², as the mean of its two sides.", "Another cut of this face gives 0.64 J/m², as the mean of its two sides."]}, "run_times": {"this_property": ["The learned potential PET-OMat, first guess at the structure, which DFT may not use (8 atoms): 7 s on 4 vCPUs (AMD EPYC).", "The learned potential PET-OMat, screening and relaxations of candidate slabs, 3 runs (at most 112 atoms): from 66 s (1 face) to 6.3 min (15 faces) on 16 vCPUs (AMD EPYC), summing to 8.7 min.", "r²SCAN+rVV10 relaxation in a fixed cell, 7 runs (cell with vacuum): from 47 s (24 atoms, 49 k-points, 4 steps) to 7.3 min (48 atoms, 24 k-points, 13 steps) on 16 vCPUs (AMD EPYC), summing to 25 min.", "r²SCAN+rVV10 single point, 13 runs: from 44 s (8 atoms, 1,040 k-points) to 2.5 min (48 atoms, 40 k-points, cell with vacuum) on 16 vCPUs (AMD EPYC), summing to 20 min.", "r²SCAN+rVV10 single point with band energies, 5 runs (cell with vacuum): from 86 s (24 atoms, 100 k-points, bands at 28 k-points) to 3.7 min (48 atoms, 50 k-points, bands at 18 k-points) on 16 vCPUs (AMD EPYC), summing to 14 min.", "Together these used 18 vCPU-hours.", "These runs were for 7 cuts of its faces together."]}}